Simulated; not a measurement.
{"formula": "Ca5Au2Sn", "space_group": "I4/mcm", "property": "optical response and colour of a metal", "method": {"name": "r²SCAN", "program": "dft", "known_error": "In our tests on 21 metals, its reflectance near 633 nm missed the measured one by 4 percentage points in the median, but by 19 to 28 in copper, TiN and AuAl₂, and in an earlier test by 38 in VN."}, "notes": ["The spectrum is that of independent particles, without local fields or spin–orbit coupling. The free electrons' damping isn't calculated, but taken as 0.1 eV. The transitions between bands are smeared by 0.1 eV, and their lifetimes, which would smooth peaks and dips, are left out.", "A reflectance is a flat surface's at normal incidence, and the colour is that of its mirror reflection in daylight. They and ε are means over polarisations. The film is free-standing and has that mean ε, and the sunlight is AM1.5G. The sphere is far smaller than the wavelength, and a value for a range is a mean over photon energy.", "r²SCAN puts the filled d bands of Au too high, so any transitions from them begin too low, in a true metal by some tenths of an eV.", "The lowest plasmon is taken as the first energy at which ε₁ rises through zero with an ε₂ under 2, or under 5 if that zero is sharp. The strongest peak of energy loss can lie far higher. Over 8 eV ε₁ often grazes zero, so the plasmon can be many eV wide, and another zero could have counted. Its energy hasn't been tested against measurement."], "structure": {"cell": {"a": 7.948, "c": 14.763}, "sites": [["Ca", "4c", 0, 0, 0], ["Ca", "16l", 0.1732, 0.6732, 0.1403], ["Au", "8h", 0.3753, 0.8753, 0], ["Sn", "4a", 0, 0, 0.25]], "relaxed_in": "r²SCAN", "starting_structure": "a calculated one from the Alexandria database"}, "values": {"unscreened_plasma_energy_of_free_electrons_eV": 2.03, "polarisation_of_plasmon_and_onset": "none, as they are those of the mean ε", "lowest_plasmon_eV": 10.51, "interband_onset_eV": null, "reflectance_percent": {"450 nm": 49, "550 nm": 54, "633 nm": 55, "650 nm": 54}, "permittivity_at_633_nm": {"ε1": -3.7, "ε2": 16}, "interband_ε2": {"0.5 eV": 88, "0.75 eV": 43, "1 eV": 21, "1.25 eV": 12, "1.5 eV": 12, "2 eV": 15, "3 eV": 5.2, "5 eV": 5.5}, "plasmonic_quality_−ε1/ε2_at_633_nm": 0.23, "colour_CIELAB": {"L*": 79, "a*": -1, "b*": 4, "C*": 4}, "sunlight_absorbed_by_an_opaque_piece_percent": 44, "daylight_through_a_10_nm_film_percent": 36, "width_of_hyperbolic_range_eV": 0.0, "absorption_of_a_small_sphere_in_water_um2_per_um3": {"400 to 700 nm": 31, "700 to 1350 nm": 9.2}, "mean_interband_ε2_from_800_to_2500_nm": 30}, "ground_state": {"method": "r²SCAN", "program": "dft", "energy_above_hull_meV_per_atom": 13, "magnetic_order": "none"}, "notes_on_the_results": {"notes": ["The mean ε₁ first rises through zero at 0.17 eV, but with an ε₂ of 179 that is too damped to count as a plasmon. The lowest zero that is sharp, or has little loss, is the plasmon at 10.51 eV.", "Up to 8 eV, the mean ε₂ of the transitions between bands has local peaks of 17 at 1.8 eV and 5.5 at 5.1 eV. It is already over 1 at 0.3 eV, the lowest energy that is looked at, so no onset is given. A clear window, in which it stays under 1 just above the plasmon, is looked for only where the plasmon lies under 5 eV.", "Between 0.5 and 5 eV, a small sphere of it in water absorbs with its most prominent peak at 3.19 eV, where its cross-section for each volume is 69 μm² per μm³ and ε is −2.5 + 4.0i for the polarisation that absorbs most. The sphere's plasmon needs ε₁ near −3.5 and a small ε₂.", "From 5.24 eV to 5.51 eV, ε₁ is negative for one polarisation and positive for another, and that is the widest of several such stretches. But to count as hyperbolic it has to be larger in size than ε₂ in both, and no such range is 0.05 eV wide. Within that stretch it comes nearest at 5.44 eV, where ε is 0.14 + 5.0i across c and −0.31 + 5.8i along c."]}, "run_times": {"this_property": ["r²SCAN single point with independent-particle optics (16 atoms, 147 k-points, 279 bands, k·p interpolation between the k-points): 2.1 min on 4 vCPUs (AMD EPYC)."]}}